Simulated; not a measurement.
{"formula": "AgInTe2", "space_group": "I-42d", "property": "the electronic and static permittivities, Born charges and optical vibrations at Γ", "method": {"name": "the dielectric response, starting from the crystal as relaxed in r²SCAN+rVV10", "program": "our DFT code", "as_run": ["Our DFT code calculated the response to a field by perturbation theory in r²SCAN, and the vibrations at Γ from displacements in r²SCAN+rVV10, for the relaxed crystal."], "in_general": "Perturbation theory gives the electronic permittivity and, except in most magnets, the Born charges. Where it can't take the ground state's functional, another stands in. Harmonic vibrations give the ions' part. Against measurements, r²SCAN's electronic permittivity was typically 5% off (HSE06's 2%), at worst 31% high or 66% low, and the top frequency 3%. Across 120 crystals, r²SCAN's static permittivity was typically 4% off below 20, and 21% above. Our DFT code gives the electrons' response and force constants. A repeat uses VASP. Our own scripts take slopes where runs give only forces or Berry phases, impose symmetry and sum rules, find the modes, and apply Gonze and Lee's formulas.", "caveats": ["In our tests r²SCAN's ε∞ was 7% above measurement in GaAs, but 29% in Cu₂O, whose band edge has d states."]}, "notes": ["Our DFT code calculated the response to a field by perturbation theory in r²SCAN, and the vibrations at Γ from displacements in r²SCAN+rVV10, for the relaxed crystal."], "caution": "Some of these results are doubtful; see the notes after them.", "structure": {"cell": {"a": 6.481, "c": 12.74}, "sites": [["Ag", "4a", 0, 0, 0], ["In", "4b", 0, 0, 0.5], ["Te", "8d", 0.2459, 0.25, 0.125]], "relaxed_in": "r²SCAN+rVV10", "starting_structure": "a measured one from the Crystallography Open Database"}, "values": {"electronic_permittivity": null, "static_permittivity": null, "refractive_index": null, "birefringence": null, "lowest_optical_vibration_at_Γ_in_cm⁻¹": null, "highest_vibration_at_Γ_without_the_longitudinal_shift_in_cm⁻¹": null, "highest_vibration_at_Γ_with_the_longitudinal_shift_in_cm⁻¹": null}, "notes_on_the_results": {"notes": ["This tool's values are printed only as calculated, and are too unsure to count as results. The response to a field didn't converge with the k-points. Our DFT code puts the error of ε∞ at 2.4.", "Electronic permittivity ε∞, with the ions held: 9.69 in the plane of a and b and 9.99 along c, with a mean of 9.79. Well below the gap and above the vibrations, the mean gives a refractive index of 3.129, and the birefringence is 0.048, with the higher index for a field along c. In r²SCAN, whose gaps are usually too narrow, the least direct gap is only 0.56 eV, so the index and the figures that follow from it may be too large. In our tests r²SCAN's ε∞ was 7% above measurement in GaAs, but 29% in Cu₂O, whose band edge has d states.", "Born charges in e, as means over directions: Ag +1.16, In +2.78, Te −1.97 (principal values −2.72, −1.72 and −1.48).", "Static permittivity, with the ions free and the cell held: 11.9 in the plane of a and b and 12.8 along c, with a mean of 12.2. Of the 2.37 that the ions add to the mean, 0.98 comes from the vibration at 165 cm⁻¹ (kinetic energy 57% In and 43% Te), 0.44 from that at 131 cm⁻¹ (55% Te and 39% Ag) and 0.42 from that at 167 cm⁻¹ (58% Te and 41% In). The lowest vibration that adds 0.1 or more is at 105 cm⁻¹ (70% Ag, 17% In and 13% Te), and adds 0.11. The polar vibrations' mean frequency, weighted by what each adds and taken over inverse squares, is 147 cm⁻¹. That leaves out those under 105 cm⁻¹, which together add only 0.07.", "Optical vibrations at Γ, without the longitudinal shift, in cm⁻¹: 26* (×2), 42*, 50, 51* (×2), 105* (×2), 117, 120, 124, 131*, 134* (×2), 135, 165* (×2), 167*, 168* (×2), 168. Those marked * are infrared-active. The lowest one's kinetic energy is 52% Ag and 39% Te, and the highest one's 51% In and 48% Te. With the field that a long polar wave brings, the highest frequency in any direction is 179 cm⁻¹, and that vibration's kinetic energy is 53% Te and 47% In."], "on_the_method": {"caveats": ["This tool's values are printed only as calculated, and are too unsure to count as results.", "In r²SCAN, whose gaps are usually too narrow, the least direct gap is only 0.56 eV, so the index and the figures that follow from it may be too large."]}}, "run_times": {"this_calculation": ["Our DFT code, r²SCAN+rVV10 finite-difference Γ-point phonons with their ground state (8 atoms, 147 k-points): 3.4 min on 16 vCPUs (AMD EPYC).", "Our DFT code, r²SCAN DFPT permittivity and Born charges with their ground state, 2 runs (8 atoms): 5.5 min (147 k-points, 320-point k-mesh for the field's response in a reduced basis) and 19 min (600 k-points, 1,920-point k-mesh for the field's response in a reduced basis) on 16 vCPUs (Intel Xeon).", "Together these used 7.3 vCPU-hours."]}}